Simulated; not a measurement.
{"formula": "MgCd2S3", "space_group": "Cmc2_1", "property": "large polarons", "method": {"name": "r²SCAN, by Fröhlich's model and Feynman's solution of it, from the band masses, the Born charges and the vibrations at Γ", "program": "dft", "known_error": "In our tests on six simple semiconductors and halides, the electrons' coupling lay within 20% of the value that follows from measurements in five (listed by Devreese, arXiv:cond-mat/0004497) and was half of it in CuCl (whose measured phonon we took from memory), and holes, edges of d or f bands and compounds of Pb, Bi or Po weren't tested."}, "notes": ["Masses are in electron masses, at the polar phonons' energy from each band edge, and α is the Fröhlich coupling. The model leaves out short-range forces, which can trap a carrier whatever its α.", "The remaining notes are on the crystal's structure and ground state.", "The gap in r²SCAN is typically 20 to 30% too narrow, by our tests."], "structure": {"cell": {"a": 12.341, "b": 7.125, "c": 6.669}, "sites": [["Mg", "4a", 0, 0.1645, 0], ["Cd", "8b", 0.1652, 0.3313, 0.4989], ["S", "4a", 0, 0.1559, 0.3675], ["S", "8b", 0.1617, 0.3289, 0.8817]], "relaxed_in": "r²SCAN", "starting_structure": "a calculated one from the Alexandria database"}, "values": {"electron_frohlich_coupling": 0.752, "electron_polaron_binding_meV": 30, "electron_polaron_mass_m_e": 0.25, "hole_frohlich_coupling": 1.8, "hole_polaron_binding_meV": 72, "hole_polaron_mass_m_e": 2.1, "mean_longitudinal_polar_phonon_meV": 39}, "ground_state": {"method": "r²SCAN", "program": "dft", "energy_above_hull_meV_per_atom": 8, "magnetic_order": "none"}, "notes_on_the_results": {"notes": ["ε∞ is 4.74 and ε₀ is 7.92, and 1/ε∞ − 1/ε₀, as a mean over directions, is 0.0845. The longitudinal polar modes that screen most lie between 27 and 47 meV.", "Electrons, at Γ: the conductivity mass is 0.22, and α uses ⟨√m⟩² = 0.22. Summed over the polar modes, α is 0.75, and with a mean phonon of 39 meV the length √(ħ/2mω) is 21.0 Å. The polaron is bound by 29.6 meV, and its mass is 0.25.", "Holes, at Γ: the conductivity mass is 1.5, and α uses ⟨√m⟩² = 1.3, over 3 bands. Summed over the polar modes, α is 1.80, and with a mean phonon of 39 meV the length √(ħ/2mω) is 8.8 Å. The polaron is bound by 71.7 meV, and its mass is 2.1. The bands' mixing, which is left out, would make the polaron heavier. By direction and band, the masses run from about 0.21 to 2.2 or more, so one mass stands for them only roughly."]}, "run_times": {"this_property": ["r²SCAN DFPT Γ-point phonons, permittivity and Born charges with their ground state (12 atoms, 72 k-points, further k-points of its own for the field's response): 56 s on 16 vCPUs (AMD EPYC).", "r²SCAN single point with band energies (12 atoms, 36 k-points, bands at 56 k-points): 40 s on 4 vCPUs (AMD EPYC).", "Together these used 18 vCPU-minutes."]}}